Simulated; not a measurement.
{"formula": "LaCo2In9", "space_group": "P6/mmm", "property": "orbital make-up of the electronic states", "method": {"name": "r²SCAN, with Löwdin's projections of the states", "program": "our DFT code", "known_error": "In our tests on 61 crystals, our DFT code and VASP agreed within 0.05 eV on a centre and 1 point on a share nine times in ten, but another choice of orbitals often changes a share by 10 to 60% of itself, and typically moves a centre by 0.1 eV, or by 0.3 for an early metal's d and 0.7 for a metal's p."}, "notes": ["Our DFT code projects the states on free atoms' orbitals, made orthogonal by Löwdin's method, and our own script averages over energy, so counts and shares are approximate.", "A shell's centre is the mean energy of the middle 80% of its filled states, over all its element's atoms, and its marks are the means around their 10% and 90% points. Its count includes its share of the bonds, so a formally empty shell has one too.", "Energies are from the Fermi level, and states are counted down to −12 eV, or −17 for La 5d, In 5s and In 5p. A shell may have gaps between its marks, so its centre is a mean and needn't be a level. Weight in a distant band can pull a mark far out, and the centre too.", "Densities of states are of both spins, and are converged to about 5%, except beside narrow peaks and in dips. Those at the Fermi level are averaged over about 0.1 eV, so beside a steep edge they take in its tail.", "The rest of the states lies in shells that aren't named, such as most elements' outer s, or in no orbital, as between the atoms. Most metals' empty p shells aren't projected on, so their neighbours' counts and shares take in part of that weight.", "The d shell of La is wide enough to take in part of the neighbours' states, so its weight in the filled states and at the Fermi level can be too high.", "The f shell of La is empty in the free atom, so its count is mixed in from other states, and its weight in the filled states and at the Fermi level depends much on the projection.", "These states are calculated without spin–orbit coupling, which would split In 5p.", "The remaining notes are on the crystal's structure and ground state.", "r²SCAN puts the magnetic metals Cr, Fe and Co too low in energy beside many of their compounds, so one that has been made can seem unstable, most of all where that element is among its competing phases."], "caution": "The crystal's structure or ground state is in some doubt; see the notes after the results.", "values": {"filled_shells": {"La 5d": {"electrons_per_atom": 1.9, "centre_eV": -2.07, "lower_mark_eV": -5.8, "upper_mark_eV": -0.2}, "La 4f": {"electrons_per_atom": 0.2, "centre_eV": -1.16, "lower_mark_eV": -3.2, "upper_mark_eV": -0.2}, "Co 3d": {"electrons_per_atom": 8.0, "centre_eV": -1.77, "lower_mark_eV": -3.0, "upper_mark_eV": -0.9}, "In 5s": {"electrons_per_atom": 1.1, "centre_eV": -5.88, "lower_mark_eV": -9.5, "upper_mark_eV": -2.3}, "In 5p": {"electrons_per_atom": 2.1, "centre_eV": -3.75, "lower_mark_eV": -8.2, "upper_mark_eV": -1.0}}, "states_at_the_fermi_level_per_eV_per_atom": 0.39, "mean_states_per_eV_per_atom_in_ranges_from_the_fermi_level": {"−1.5 to 0 eV": 0.63, "−0.3 to 0 eV": 0.27, "0 to 0.3 eV": 0.56, "0 to 1.5 eV": 1.35}, "shares_at_the_fermi_level_percent": {"Co 3d": 33, "In 5p": 23, "La 5d": 21, "In 5s": 13, "La 4f": 3, "the rest": 6}, "states_at_the_fermi_level_per_eV_per_atom_of_its_element": {"La 5d": 0.96, "La 4f": 0.16, "Co 3d": 0.77, "In 5s": 0.07, "In 5p": 0.12}}, "structure": {"cell": {"a": 8.671, "c": 4.184}, "sites": [["La", "1a", 0, 0, 0], ["Co", "2c", "1/3", "2/3", 0], ["In", "3f", 0.5, 0, 0], ["In", "6m", 0.2066, 0.4132, 0.5]], "relaxed_in": "r²SCAN", "starting_structure": "a guess, made by putting other elements into a known structure and scaling its cell"}, "ground_state": {"method": "r²SCAN", "program": "our DFT code", "energy_above_hull_meV_per_atom": 84, "magnetic_order": "antiferromagnetic", "kind_of_order_is_decided_in_this_method": false}, "notes_on_the_results": {"notes": ["Within 1.5 eV of the Fermi level the density of states, per eV and atom and averaged over about 0.1 eV, is highest (3.74) at +1.00 eV. It stays above half of that from +0.83 to +1.18 eV. Within 1.5 eV of the Fermi level it is lowest (0.25) at −0.20 eV.", "The remaining notes are on the crystal's structure and ground state.", "The magnetic order is undecided, since the lowest states are too close to rank with confidence. DFT often gives a metal weak moments that the real one lacks, so this one's may not be real."]}, "run_times": {"this_property": ["Our DFT code, r²SCAN single point with density of states (24 atoms, 5×5×5 k-mesh, 648-point k-mesh for the density of states, spin-polarised): 76 s on 16 vCPUs (AMD EPYC)."]}}